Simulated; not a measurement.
{"formula": "Ir3Sn7", "space_group": "Im-3m", "property": "surface energy and work function", "of": {"face": "(1 1 0)", "terminations": ["half a plane of Sn, with Sn at 0.53 Å and Ir at 0.61 Å beneath it as cut", "half a plane of Sn, with IrSn2 at 1.67 Å beneath it as cut"]}, "method": {"name": "r²SCAN on a slab", "program": "dft", "known_error": "In our r²SCAN tests, work functions were 0.2 eV too low on average and up to 0.7 (37 faces of 16 crystals), and five elements' mean surface energies within 21% of measurement; compounds' are untested."}, "notes": ["The surface stress is rough: in our test on one face of a metal, it went from 0.8 to 1.9 N/m with the mesh and the thickness.", "The cut leaves half of one plane on each side, and a face that ends in a whole plane can have very different values.", "The cut breaks 31.8 Sn–Sn (3.11 to 3.61 Å) and 15.9 Ir–Sn (2.76 to 2.79 Å) bonds per nm², for the two new faces together.", "The slab's two sides differ, so its energy and stress are their means, and any pair of numbers is in the order of the terminations.", "The slab is bare and stoichiometric. A learned potential (PET-OMat) chose its cut and starting positions, from which r²SCAN relaxed it, with its middle held. A reconstruction may have been missed, and no other thickness was tried.", "The values leave out spin–orbit coupling.", "The remaining notes are on the crystal's structure and ground state.", "r²SCAN puts grey tin, the reference for Sn, about 0.1 eV per atom too far below white tin, the metal (against the real difference in Mehl et al., arXiv:2010.07168). So a metal's formation energy can be about 0.1 eV too high for each Sn atom, as our fit to measured intermetallics also finds, with a wide scatter. That changes its energy above the hull only where elemental Sn is a competing phase."], "caution": "Some of these results are doubtful; see the notes after them.", "values": {"mean_surface_energy_J_per_m2": 0.84, "work_function_eV": [4.57, 4.21], "mean_tensile_surface_stress_averaged_over_directions_N_per_m": 1.4, "outer_atoms_move_out_from_slab_middle_A": [{"Sn": -0.1}, {"Sn": 0.16}]}, "structure": {"cell": {"a": 9.428}, "sites": [["Ir", "12e", 0.342, 0, 0], ["Sn", "12d", 0.25, 0, 0.5], ["Sn", "16f", 0.1648, 0.1648, 0.1648]], "relaxed_in": "r²SCAN", "starting_structure": "a measured one from the Crystallography Open Database", "slab": {"atoms": 40, "thickness_A": 13.3, "surface_cell": {"a": 8.17, "b": 8.17, "gamma": 109.5}}}, "ground_state": {"method": "r²SCAN", "program": "dft", "energy_above_hull_meV_per_atom": 23, "magnetic_order": "none"}, "notes_on_the_results": {"notes": ["Relaxing moves Sn atoms by up to 1.2 Å, so the values are of a face that has rearranged, and may no longer end as it was cut.", "Another cut of this face gives 0.92 J/m², as the mean of its two sides.", "Another cut of this face gives 0.89 J/m².", "The remaining notes are on the crystal's structure and ground state.", "Spin–orbit coupling takes the ground state's density of states at the Fermi level from 0.09 to 0.18 per eV per atom."]}, "run_times": {"this_property": ["The learned potential PET-OMat, first guess at the structure, which DFT may not use (20 atoms): 10 s on 4 vCPUs (Intel Xeon).", "The learned potential PET-OMat, screening and relaxations of candidate slabs, 4 runs (at most 112 atoms): from 35 s (1 face) to 2.2 min (7 faces) on 16 vCPUs, summing to 4.4 min.", "r²SCAN relaxation in a fixed cell, 8 runs (cell with vacuum): from 60 s (40 atoms, 25 k-points, 7 steps) to 2.8 min (60 atoms, 15 k-points, 8 steps) on 16 vCPUs (AMD EPYC), summing to 14 min.", "r²SCAN single point, 12 runs: from 42 s (20 atoms, 504 k-points) to 3.0 min (20 atoms, 595 k-points) on 16 vCPUs (AMD EPYC), summing to 20 min.", "Together these used 10 vCPU-hours.", "These runs were for 8 cuts of its faces together."]}}